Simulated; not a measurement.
{"formula": "C21H18Si", "space_group": "P-1", "property": "effective masses", "method": {"name": "r²SCAN+rVV10 without spin–orbit coupling or phonons, as the bare bands' conductivity masses, averaged over each edge's carriers at 300 K", "program": "The DFT code and BoltzTraP2 26.3.1"}, "notes": ["A carrier's mass is the harmonic mean over directions.", "The distance to the next band is the least at one k-point, among the states within 0.1 eV of the edge.", "Coordinates of k are in the reciprocal axes of the conventional cell.", "The remaining notes are on the crystal's structure and ground state.", "In a crystal of molecules, the gap in r²SCAN+rVV10 was typically 35 to 45% narrower than by G₀W₀ in our tests."], "caution": "Some of these results are doubtful; see the notes after them.", "structure": {"cell": {"a": 9.548, "b": 9.475, "c": 10.069, "alpha": 77.94, "beta": 64.23, "gamma": 72.66}, "sites": [["Si", "2i", 0.1331, 0.2088, 0.086], ["C", "2i", 0.0881, 0.7198, 0.8182], ["C", "2i", 0.0713, 0.2215, 0.8284], ["C", "2i", 0.1142, 0.2088, 0.6798], ["C", "2i", 0.1566, 0.5827, 0.7579], ["C", "2i", 0.1729, 0.0228, 0.3332], ["C", "2i", 0.1915, 0.8033, 0.81], ["C", "2i", 0.1753, 0.4258, 0.345], ["C", "2i", 0.1865, 0.1846, 0.8886], ["C", "2i", 0.2014, 0.028, 0.1836], ["C", "2i", 0.2143, 0.8899, 0.4123], ["C", "2i", 0.2082, 0.3909, 0.2245], ["C", "2i", 0.2403, 0.3514, 0.0815], ["C", "2i", 0.2725, 0.8947, 0.1161], ["C", "2i", 0.2743, 0.1608, 0.5878], ["C", "2i", 0.2837, 0.7588, 0.3432], ["C", "2i", 0.322, 0.5304, 0.6919], ["C", "2i", 0.3124, 0.7611, 0.1951], ["C", "2i", 0.3565, 0.7504, 0.7462], ["C", "2i", 0.3473, 0.1347, 0.7941], ["C", "2i", 0.3908, 0.1239, 0.6451], ["C", "2i", 0.4219, 0.614, 0.6867], ["H", "2i", 0.0541, 0.7385, 0.1023], ["H", "2i", 0.0222, 0.2372, 0.6365], ["H", "2i", 0.0808, 0.5151, 0.762], ["H", "2i", 0.1157, 0.1237, 0.3893], ["H", "2i", 0.1426, 0.9112, 0.8537], ["H", "2i", 0.147, 0.4561, 0.4514], ["H", "2i", 0.1912, 0.8881, 0.528], ["H", "2i", 0.2071, 0.4504, 0.0126], ["H", "2i", 0.2949, 0.8946, 0.0008], ["H", "2i", 0.3144, 0.6556, 0.406], ["H", "2i", 0.3082, 0.1535, 0.4714], ["H", "2i", 0.3722, 0.4234, 0.6467], ["H", "2i", 0.3636, 0.6582, 0.1424], ["H", "2i", 0.3686, 0.3056, 0.0217], ["H", "2i", 0.4346, 0.8156, 0.7421], ["H", "2i", 0.4407, 0.1057, 0.8361], ["H", "2i", 0.4492, 0.4259, 0.3628], ["H", "2i", 0.5159, 0.0884, 0.5732]], "relaxed_in": "r²SCAN+rVV10", "starting_structure": "a measured one from the Crystallography Open Database"}, "values": {"electron_mass_mₑ": 3.5, "electron_masses_by_direction_mₑ": {"at 12° from the normal to the ab plane": 2.6, "at 12° from b": 2.9, "at 24° from a": 8.5}, "electron_density_of_states_mass_mₑ": 4.4, "effective_density_of_conduction_states_at_300_K_per_cm3": 2.3e+20, "conduction_bottom_at": "zone-boundary point k = (0, 0, 0.5)", "distance_to_the_next_conduction_band_eV": 0.01, "hole_mass_mₑ": 6.7, "hole_masses_by_direction_mₑ": {"at 19° from b": 3.7, "at 18° from [01−1]": 6.9, "at 5° from the normal to the bc plane": 30}, "hole_density_of_states_mass_mₑ": 8.2, "effective_density_of_valence_states_at_300_K_per_cm3": 5.9e+20, "valence_top_at": "near k = (0.25, 0, 0.08)", "distance_to_the_next_valence_band_eV": 0.0}, "ground_state": {"method": "r²SCAN+rVV10", "program": "dft", "energy_above_hull_meV_per_atom": 211, "magnetic_order": "none"}, "notes_on_the_results": {"notes": ["HSE06 puts the conduction bottom at Γ, so the electrons' masses may differ from these.", "HSE06 puts the valence top at Γ, so the holes' masses may differ from these.", "The remaining notes are on the crystal's structure and ground state.", "Its volume ends 5% smaller than in the measured structure from which it began. The calculation leaves out thermal and zero-point expansion."], "on_the_method": {"known_error": "We have no test on crystals of molecules or on bands as narrow as its electrons' and holes', whose masses depend strongly on the functional, and whose real carriers often hop as small polarons."}}, "run_times": {"this_property": ["r²SCAN+rVV10 single point with band energies, 6 runs (80 atoms, 18 k-points): from 15 s (bands at 1 k-point) to 3.9 min (bands at 320 k-points) on 16 vCPUs, summing to 7.5 min.", "BoltzTraP2, band interpolation and Boltzmann transport (80 atoms, 16 bands, 568 irreducible k-points): 6 s on 4 vCPUs (Intel Xeon).", "Together these used 2.0 vCPU-hours."]}}